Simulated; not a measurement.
{"formula": "La2CoMnO6", "space_group": "R-3", "property": "vacancy", "of": {"defect": "O vacancy", "charge": 0}, "method": {"name": "r²SCAN+U (U = 2.3 eV on Co and 1.7 eV on Mn) supercell, relaxed in a fixed cell", "program": "dft", "known_error": ""}, "notes": ["Only the neutral defect was calculated, though in a crystal with a gap a charged one may cost less.", "The remaining notes are on the crystal's structure and ground state.", "In our tests on oxides, the gap in r²SCAN with a U missed measured ones by 0.5 eV on average, and was about as often too wide as too narrow.", "r²SCAN+U can choose the wrong magnetic order, or give one to a crystal that really has none."], "values": {"formation_energy_with_its_atom_put_in_its_element_eV": null, "element_as": null, "change_of_net_moment_muB": null}, "structure": {"cell": {"a": 5.541, "c": 13.311}, "sites": [["La", "6c", 0, 0, 0.2511], ["Co", "3a", 0, 0, 0], ["Mn", "3b", 0, 0, 0.5], ["O", "18f", 0.0142, 0.444, 0.2481]], "relaxed_in": "r²SCAN+U (U = 2.3 eV on Co and 1.7 eV on Mn)", "starting_structure": "a calculated one from the Open Quantum Materials Database"}, "ground_state": {"method": "r²SCAN+U", "program": "dft", "energy_above_hull_meV_per_atom": 0, "magnetic_order": "ferromagnetic"}, "notes_on_the_results": {"notes": ["Its energy isn't settled. Of the 32 atoms over 5.0 Å away, it moves 1 by more than the 0.5 Å that is allowed. The largest such move is O's 0.50 Å, so the supercell may be too small for it, or the crystal unstable. It changes how the orbitals are filled over 5.0 Å away, so the supercell has left the crystal's state. In a supercell of 80 atoms that repeats every 10.9 Å, the calculation gave 4.28 eV for the vacancy, against O₂'s fitted energy. The cell's net moment changed by +2.00 μB. A lone vacancy's energy in this crystal may be very different, so nothing here counts as a value. A learned potential (PET-OMat) gave DFT its first guess."]}, "run_times": {"this_property": ["The learned potential PET-OMat, relaxations of a supercell with a vacancy (79 atoms, 1 defect position): 65 s on 16 vCPUs (Intel Xeon).", "r²SCAN+U single point, 5 runs (spin-polarised): from 1.8 min (79 atoms, 16 k-points) to 2.9 min (79 atoms, 9 k-points) on 16 vCPUs (AMD EPYC), summing to 12 min.", "r²SCAN+U single point, 2 runs (10 atoms, spin-polarised): 10 s (72 k-points) and 13 s (128 k-points) on 4 vCPUs (AMD EPYC).", "r²SCAN+U relaxation in a fixed cell, 7 runs (9 k-points, spin-polarised): from 3.3 min (80 atoms, 5 steps) to 16 min (79 atoms, 15 steps) on 16 vCPUs (AMD EPYC), summing to 60 min.", "Together these used 19 vCPU-hours.", "Its runs, timed or not, include those on the perfect crystal, but not any shared ones behind its element's energy."]}}